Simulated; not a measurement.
{"formula": "RbGeP", "space_group": "Cm", "property": "effective masses", "method": {"name": "r²SCAN+rVV10 without spin–orbit coupling or phonons, as the bare bands' conductivity masses, averaged over each edge's carriers at 300 K", "program": "The DFT code and BoltzTraP2 26.3.1", "known_error": "We have no test on bands as narrow as its holes', whose masses depend strongly on the functional, and whose real carriers often hop as small polarons, while in our tests the electrons' masses of 12 semiconductors were 8% off HSE06's."}, "notes": ["A carrier's mass is the harmonic mean over directions.", "The distance to the next band is the least at one k-point, among the states within 0.1 eV of the edge.", "Coordinates of k are in the reciprocal axes of the conventional cell.", "The remaining notes are on the crystal's structure and ground state.", "The gap in r²SCAN+rVV10 is typically 20 to 30% too narrow, by our tests."], "values": {"electron_mass_mₑ": 0.53, "electron_masses_by_direction_mₑ": {"at 12° from the normal to the ab plane": 0.39, "at 12° from a": 0.57, "along b": 0.76}, "electron_density_of_states_mass_mₑ": 0.96, "effective_density_of_conduction_states_at_300_K_per_cm3": 2.4e+19, "conduction_bottom_at": "zone-boundary point k = (0.5, 0.5, 0)", "distance_to_the_next_conduction_band_eV": 0.45, "hole_mass_mₑ": 4.6, "hole_masses_by_direction_mₑ": {"at 12° from the normal to the ab plane": 2.6, "along b": 7.4, "at 12° from a": 7.5}, "hole_density_of_states_mass_mₑ": 7.8, "effective_density_of_valence_states_at_300_K_per_cm3": 5.4e+20, "valence_top_at": "near k = (0.26, 0, 0.25)", "distance_to_the_next_valence_band_eV": 0.48}, "structure": {"cell": {"a": 11.743, "b": 6.821, "c": 7.084, "beta": 127.39}, "sites": [["Rb", "2a", 0, 0, 0], ["Rb", "2a", 0.4817, 0, 0.4253], ["Ge", "2a", 0.5291, 0, -0.0353], ["Ge", "2a", 0.784, 0, 0.3562], ["P", "4b", 0.2235, 0.3382, 0.0059]], "relaxed_in": "r²SCAN+rVV10", "starting_structure": "a calculated one from the Alexandria database"}, "ground_state": {"method": "r²SCAN+rVV10", "program": "dft", "energy_above_hull_meV_per_atom": 112, "magnetic_order": "none"}, "run_times": {"this_property": ["r²SCAN+rVV10 single point with band energies, 3 runs (6 atoms, 48 k-points): from 8 s (bands at 1 k-point) to 28 s (bands at 68 k-points) on 4 vCPUs (Intel Xeon), summing to 54 s.", "r²SCAN+rVV10 single point with band energies, 4 runs (6 atoms, 48 k-points): from 9 s (bands at 289 k-points) to 39 s (bands at 320 k-points) on 16 vCPUs (Intel Xeon), summing to 72 s.", "BoltzTraP2, band interpolation and Boltzmann transport (6 atoms, 2 bands, 668 irreducible k-points): 24 s on 4 vCPUs (AMD EPYC).", "Together these used 24 vCPU-minutes."]}}